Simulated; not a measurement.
{"property": "how strain changes a hop's barrier", "host": "zinc-blende GaAs", "formula": "GaAs", "defect": "an interstitial Na", "symbol": "Na_i", "method": "Plane-wave PAW DFT, in a supercell of 256 sites with one k-point away from Γ, Gaussian smearing of 0.01 eV and no symmetry, at 0 K and without vibrations, dispersion or spin–orbit coupling. The starts are the lowest form and the highest saddle of the lowest path for long-range travel that a search with elastic bands had found in r²SCAN, without strain and with an older build. r²SCAN relaxed the atoms to 0.005 eV/Å without strain, and to 0.01 at each strain of the series. The saddle, to twice those forces, came from a minimum-mode search that tested its curvature and order once but not its ends, and was mostly followed by relaxations across that mode and our own Newton steps along it. HSE06 and PBEsol each moved the atoms again, without strain. Each method has its own lattice and elastic constants, and its cutoff's middle is 450 eV in r²SCAN, 390 eV in HSE06 and 390 eV in PBEsol. Each relaxed cell was searched for lower electronic states. A strained one starts from the unstrained structure and magnetic order, so another form may come lower under strain. Dipoles come from the stress less the perfect supercell's, averaged over the defect's own symmetry. Charged formation energies have Kumagai and Oba's correction, with r²SCAN's static permittivity and its slope in the strain. Their dipoles take the band edge's own slope, in place of the program's estimated offset. A barrier is a plain difference of energies.", "known_error": "This kind missed its check against measurements. The main methods missed five measured migration volumes, all small, by 93% of their mean size on average. Only one was in a host with a gap, germanium, where r²SCAN has the right sign but over twice the size. No saddle's anisotropy was checked. A migration volume can depend on the supercell's size, mostly in oxides and Ge. In r²SCAN a larger supercell changed 13 of 77 migration volumes by over 10% and 0.5 Å³, with a median of 19% among those. Ten of them were among the 32 in oxides, and two among the five in Ge.", "definitions": "Strain and stress are positive in tension. The conventional cell's a lies along x and its b in the plane of x and y, and tensors are listed as xx, yy, zz, yz, xz and xy. The elastic dipole is minus the formation energy's slope in the strain, with the atoms' chemical potentials fixed. The relaxation volume is that energy's slope in the pressure, where 1 Å³ is 6.24 meV/GPa. It's the crystal's change of volume at a fixed number of sites. An atom's listed neighbours are only its nearest, and may leave out bonds that are over about a tenth longer. A charged defect's values depend on where its electrons go, and have the Fermi level tied to the valence band's top unless they name the conduction band. Where a strain splits either edge, dipoles and slopes take its mean. The barrier is the saddle's energy over the lowest form's, which needn't lie beside it, and leaves out the defect's formation. The migration dipole is the saddle's less the mean over the lowest form's orientations, and a positive migration volume means that pressure raises the barrier. Under biaxial strain the crystal is a film on the named plane with a free face, and under uniaxial stress a bar along the named direction with free sides, both by linear elasticity. Slopes are for the printed orientation under each equivalent plane or direction. The series takes at each sign the one that lowers the energy most, as if the defect could turn, and does so for the form and the saddle separately, so it gives the easiest copy of this hop, which needn't be enough for long-range travel. The barrier's slopes hold only while a strain splits the lowest form's orientations by less than kT.", "notes": ["This charge needn't be the stable one at a given Fermi level."], "host_crystal": {"space_group": "F-43m", "a_b_c_Å": {"r²SCAN": [5.668, 5.668, 5.668], "HSE06": [5.684, 5.684, 5.684], "PBEsol": [5.659, 5.659, 5.659]}, "volume_per_atom_Å3": {"r²SCAN": 22.76, "HSE06": 22.95, "PBEsol": 22.66}, "bulk_modulus_GPa": {"r²SCAN": 72, "HSE06": 72, "PBEsol": 69}, "elastic_constants_in_r²SCAN_GPa": {"C11": 117, "C12": 50, "C44": 60}, "band_gap_eV": {"r²SCAN": 0.96, "HSE06": 1.28, "PBEsol": 0.43}, "gap_under_pressure_meV_per_GPa": {"r²SCAN": 110.7, "HSE06": 117.0, "PBEsol": 107.0}}, "lowest_form": {"charge": 1, "net_spin_μB": 0, "structure_in_r²SCAN": {"point_group_within_0.04_Å": "-43m", "in_words": "One Na lies between the sites, with 4 Ga at 2.65 Å and 6 As at 2.86 Å.", "nearest_atoms_Å": ["Na 0.00 0.00 0.00", "Ga 1.53 -1.53 1.53", "Ga -1.53 1.53 1.53", "Ga -1.53 -1.53 -1.53", "Ga 1.53 1.53 -1.53", "As -2.86 0.00 0.00", "As 0.00 -2.86 0.00", "As 2.86 0.00 0.00", "As 0.00 2.86 0.00", "As 0.00 0.00 2.86", "As 0.00 0.00 -2.86"]}, "Bader_charges_and_volumes_in_r²SCAN": "Na +0.80 e and 7.3 Å³; the perfect host's As -0.77 e and 28.9 Å³; the perfect host's Ga +0.77 e and 16.6 Å³", "elastic_dipole_eV": {"r²SCAN": [7.5, 7.5, 7.5, 0.0, 0.0, 0.0], "HSE06": [7.3, 7.3, 7.3, 0.0, 0.0, 0.0], "PBEsol": [7.3, 7.3, 7.3, 0.0, 0.0, 0.0]}, "relaxation_volume_Å3": {"r²SCAN": 16.7, "HSE06": 16.2, "PBEsol": 16.8}, "relaxation_volume_with_the_Fermi_level_at_the_conduction_band_Å3": {"r²SCAN": 34.4, "HSE06": 35.0, "PBEsol": 33.9}}, "saddle": {"charge": 1, "net_spin_μB": 0, "structure_in_r²SCAN": {"point_group_within_0.04_Å": "3m", "in_words": "One Na lies between the sites, with 3 As at 2.52 Å and 3 Ga at 2.60 Å.", "nearest_atoms_Å": ["Na 0.00 0.00 0.00", "As 0.82 0.82 2.24", "As 0.82 -2.24 -0.82", "As -2.24 0.82 -0.82", "Ga -0.78 -0.78 -2.36", "Ga 2.36 -0.78 0.78", "Ga -0.78 2.36 0.78"]}, "Bader_charges_and_volumes_in_r²SCAN": "Na +0.78 e and 7.6 Å³", "elastic_dipole_eV": {"r²SCAN": [10.0, 10.0, 10.0, 2.8, 2.8, -2.8], "HSE06": [9.8, 9.8, 9.8, 2.8, 2.8, -2.8], "PBEsol": [9.5, 9.5, 9.5, 2.6, 2.6, -2.6]}, "relaxation_volume_Å3": {"r²SCAN": 22.2, "HSE06": 21.7, "PBEsol": 22.0}, "relaxation_volume_with_the_Fermi_level_at_the_conduction_band_Å3": {"r²SCAN": 39.9, "HSE06": 40.4, "PBEsol": 39.2}}, "hop": {"largest_moves_between_its_ends": "Na by (-1.4, -1.4, 1.4) Å", "barrier_eV": {"r²SCAN": 1.01, "HSE06": 0.99, "PBEsol": 0.94}, "migration_dipole_eV": {"r²SCAN": [2.5, 2.5, 2.5, 2.8, 2.8, -2.8], "HSE06": [2.5, 2.5, 2.5, 2.8, 2.8, -2.8], "PBEsol": [2.3, 2.3, 2.3, 2.6, 2.6, -2.6]}, "migration_volume_Å3": {"r²SCAN": 5.5, "HSE06": 5.5, "PBEsol": 5.2}, "slopes_of_the_barrier": {"meV_per_%_of_biaxial_strain": {"(0 0 1), (0 1 0), (1 0 0)": {"r²SCAN": -29, "HSE06": -28, "PBEsol": -25}}, "meV_per_%_of_strain_under_uniaxial_stress": {"[1 1 0], [1 0 -1], [0 1 -1]": {"r²SCAN": 15, "HSE06": 15, "PBEsol": 15}, "[1 -1 0], [0 1 1], [1 0 1]": {"r²SCAN": -43, "HSE06": -42, "PBEsol": -39}}}, "classical_rates_with_an_assumed_prefactor_of_1e13_per_s": {"at_400_°C": {"log10_of_hops_per_s": {"r²SCAN": 5.4, "HSE06": 5.6, "PBEsol": 5.9}, "factor_at_1_GPa_of_pressure": {"r²SCAN": 0.55, "HSE06": 0.56, "PBEsol": 0.57}, "range_of_the_methods_in_decades": 0.5}}}, "agreement_of_the_methods": "Each of the defect's volumes and slopes has 3 methods. Of the 8 that aren't close to zero, they agree on every sign, and their range is a median 3% of the largest size.", "series_in_r²SCAN": {"hydrostatic_pressure": {"volume_change_%": [-1.5, 0.0, 1.5], "pressure_GPa": [1.13, 0.0, -1.05], "lowest_form": {"mean_distance_from_Na_to_its_4_nearest_Ga_Å": [2.632, 2.645, 2.657]}, "saddle": {"mean_distance_from_Na_to_its_3_nearest_As_Å": [2.51, 2.521, 2.532]}, "barrier_eV": [1.05, 1.012, 0.975]}, "biaxial_strain_on_(0 0 1)_unless_another_is_named": {"strain_%": [-2.0, -1.0, 0.0, 1.0, 2.0], "stress_GPa": [-2.68, -1.29, 0.0, 1.2, 2.31], "volume_change_per_unit_strain": 1.15, "lowest_form": {"mean_distance_from_Na_to_its_4_nearest_Ga_Å": [2.626, 2.635, 2.645, 2.654, 2.664]}, "saddle": {"mean_distance_from_Na_to_its_3_nearest_As_Å": [2.504, 2.513, 2.521, 2.529, 2.538]}, "barrier_eV": [1.065, 1.04, 1.012, 0.983, 0.951]}, "uniaxial_stress_along_[1 1 0]_unless_another_is_named": {"strain_%": [-1.0, 0.0, 1.0], "stress_GPa": [-1.26, 0.0, 1.19], "volume_change_per_unit_strain": 0.56, "lowest_form": {"mean_distance_from_Na_to_its_4_nearest_Ga_Å": [2.64, 2.645, 2.65]}, "saddle": {"direction": ["[1 1 0]", null, "[1 -1 0]"], "mean_distance_from_Na_to_its_3_nearest_As_Å": [2.52, 2.521, 2.528]}, "barrier_eV": [0.996, 1.012, 0.97]}}, "run_times": ["r²SCAN relaxation and search for lower states of the perfect supercell, in the DFT code (256 atoms): 281 s on 32 vCPUs (AMD EPYC).", "r²SCAN relaxation and search for lower states, in the DFT code (257 atoms): 403 s on 32 vCPUs (AMD EPYC).", "r²SCAN relaxations and searches for lower states under strain of the perfect supercell, in the DFT code, 4 runs (256 atoms): 476 to 838 s each on 32 vCPUs (AMD EPYC).", "r²SCAN relaxations and searches for lower states under strain, in the DFT code (257 atoms): 3,013 s on 32 vCPUs (AMD EPYC).", "r²SCAN saddle search and search for lower states, in the DFT code (257 atoms): 2,031 s on 32 vCPUs (Intel Xeon).", "r²SCAN saddle searches and searches for lower states under strain, in the DFT code (257 atoms): 3,309 s on 32 vCPUs (AMD EPYC).", "HSE06 relaxation and search for lower states of the perfect supercell, in the DFT code (256 atoms): 90 s on one H200.", "HSE06 relaxation and search for lower states, in the DFT code (257 atoms): 85 s on one H200.", "HSE06 saddle search and search for lower states, in the DFT code (257 atoms): 82 s on one H200.", "PBEsol relaxation and search for lower states of the perfect supercell, in the DFT code (256 atoms): 171 s on 32 vCPUs (AMD EPYC).", "PBEsol relaxation and search for lower states, in the DFT code (257 atoms): 308 s on 32 vCPUs (AMD EPYC).", "PBEsol saddle search and search for lower states, in the DFT code (257 atoms): 282 s on 32 vCPUs (AMD EPYC)."]}